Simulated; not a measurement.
{"formula": "Cs4NpCl7", "space_group": "C2/m", "property": "relaxed structure and formation energy", "method": {"name": "r²SCAN+rVV10", "program": "dft", "known_error": "On compounds of Pa to Cm in our tests, with or without rVV10, it missed over 50 measured formation enthalpies by 0.07 to 0.08 eV per atom and 147 volumes by 2.2% on average."}, "notes": ["A learned potential took the relaxation's first steps, and DFT finished it. No distortion of lower symmetry was looked for, except any that an order of spins or orbitals brings, so the crystal may be unstable against one.", "The values with spin–orbit coupling rest on a further run, with no atom moved and the spins started along c. All the others leave it out. With Pa to Cm we haven't tested the coupling's effect on the formation energy against measurement, and it can differ much between functionals and between programs.", "The hull is built from a list of measured and predicted phases of these elements, in the same method. Most of those were relaxed by a learned potential and then loosely by DFT, which in a few left the potential's cell as it was.", "In our tests the cohesive energies of Th to Cm missed by up to 1 eV per atom.", "A label such as Cs1 counts that element's sites, in the structure's order.", "The formation energy is relative to bcc Cs, α-Np and Cl₂ molecules.", "Our list of phases has no other structure of this formula, so none was compared.", "A partly filled 5f shell has several states in r²SCAN, and a calculation can end in one that is up to 0.1 eV per atom above the lowest, with another gap and another ranking of the magnetic orders.", "The moments on neptunium are the spins alone, without the orbital moment, which opposes the spin and is usually as large or larger. The real moments on neptunium, and their order, may be quite different, or they may vanish.", "Neptunium has no stable isotope, so this crystal is radioactive.", "Its gap is called direct or indirect in the zone of the magnetic cell, which is twice as large as the crystal's primitive cell and folds its bands. r²SCAN puts the filled 5f levels of neptunium too high and the empty ones too low, so the real gap may be much wider than r²SCAN's, as it was by 1.5 to 2 eV in our tests of three dioxides.", "With spin–orbit coupling a gap in r²SCAN+rVV10 is usually too narrow, so it needn't be nearer the real one than the gap without.", "r²SCAN+rVV10 can choose the wrong magnetic order, or give one to a crystal that really has none."], "caution": "Some of these results are doubtful; see the notes after them.", "structure": {"cell": {"a": 17.164, "b": 5.585, "c": 11.579, "beta": 124.52}, "sites": [["Cs", "4i", 0.2666, 0, 0.6575], ["Cs", "4i", 0.4223, 0, 0.2341], ["Np", "2a", 0, 0, 0], ["Cl", "2b", 0, 0.5, 0], ["Cl", "4i", 0.0767, 0, 0.2773], ["Cl", "4i", 0.1704, 0, 0.0354], ["Cl", "4i", 0.3622, 0, 0.4615]], "relaxed_in": "r²SCAN+rVV10", "before_relaxation": {"source": "a calculated one from the Alexandria database", "space_group": "C2/m", "cell": {"a": 17.602, "b": 5.617, "c": 12.136, "beta": 123.93}, "sites": [["Cs", "4i", 0.2695, 0, 0.6569], ["Cs", "4i", 0.4247, 0, 0.2425], ["Np", "2a", 0, 0, 0], ["Cl", "2b", 0, 0.5, 0], ["Cl", "4i", 0.0694, 0, 0.2623], ["Cl", "4i", 0.168, 0, 0.0422], ["Cl", "4i", 0.3621, 0, 0.4617]]}}, "values": {"formation_energy_eV_per_atom": -2.364, "energy_above_hull_meV_per_atom": 68, "cohesive_energy_eV_per_atom": 3.8, "band_gap_eV": 1.85, "gap_is_direct": false, "least_direct_gap_eV": 1.86, "density_g_per_cm3": 3.69, "volume_Å3_per_atom": 38.1, "magnetic_order": "antiferromagnetic", "kind_of_order_is_decided_in_this_method": false, "net_moment_μB_per_formula_unit": 0.0, "formation_energy_with_spin_orbit_eV_per_atom": -2.344, "band_gap_with_spin_orbit_eV": 1.74, "dimensions_of_bonding": 3, "is_polar": false, "nearest_neighbours_Å": {"Np–Cl": 2.69, "Cs–Cl": 3.33}, "neighbours": {"Cs1": "9 Cl at 3.34 to 4.15 Å", "Cs2": "8 Cl at 3.33 to 3.80 Å", "Np": "6 Cl (2 at 2.69, 2 at 2.71 and 2 at 2.79 Å) [NpCl₆ octahedron, angles 86 to 94°]", "Cl1": "2 Np at 2.79 Å (180° apart) and 4 Cs (2 at 3.64 and 2 at 3.71 Å)", "Cl2": "1 Np at 2.69 Å and 5 Cs (2 at 3.65, 2 at 3.68 and 1 at 3.71 Å)", "Cl3": "1 Np at 2.71 Å and 5 Cs (1 at 3.57, 2 at 3.80 and 2 at 4.15 Å)", "Cl4": "5 Cs at 3.33 to 3.47 Å"}, "lowest_mixture_of_other_formulas": [{"formula": "Cs2NpCl5", "space_group": "Pnma", "share_of_atoms": 0.667, "formation_energy_eV_per_atom": -2.477, "structure_is_by_analogy": true}, {"formula": "CsCl", "space_group": "Pm-3m", "share_of_atoms": 0.333, "formation_energy_eV_per_atom": -2.341, "structure_is_from": "the Materials Project"}], "energy_above_that_mixture_meV_per_atom": 68}, "notes_on_the_results": {"notes": ["The lowest orders lie so close that the rougher and the final runs rank them differently, so the kind of order isn't decided.", "Through its 6 Cl, Np shares corners with 2 Np (Np–Cl–Np 180°). That count leaves out Cs.", "In its magnetic order, a distortion strains the crystal by up to 0.6% and shifts atoms by up to 0.06 Å, which is averaged out in the structure that is given."]}, "run_times": {"relaxation_and_ground_state": ["The learned potential PET-OMat, first guess at the structure, which DFT may not use (12 atoms): 11 s on 4 vCPUs (Intel Xeon).", "r²SCAN+rVV10 single point, 3 runs (12 atoms, 24 k-points, spin-polarised): from 80 s (light settings) to 2.2 min on 4 vCPUs (Intel Xeon), summing to 5.1 min.", "r²SCAN+rVV10 single point, 4 runs (24 atoms, 12 k-points, spin-polarised, light settings): 39 to 51 s each on 16 vCPUs (Intel Xeon), summing to 2.9 min.", "r²SCAN+rVV10 relaxation, 5 runs (spin-polarised): from 99 s (12 atoms, 108 k-points, 2 steps) to 8.1 min (24 atoms, 60 k-points, 5 steps) on 16 vCPUs (Intel Xeon), summing to 18 min.", "r²SCAN+rVV10 single point with band energies, 3 runs (24 atoms, spin-polarised): from 1.9 min (8 k-points, bands at 11 k-points) to 3.3 min (60 k-points, bands at 36 k-points) on 16 vCPUs (Intel Xeon), summing to 8.5 min.", "r²SCAN+rVV10+SOC single point with band energies, 2 runs (24 atoms, 8 k-points): 26 min (bands at 11 k-points) and 2.3 h (with a search for the band edges over many further k-points) on 16 vCPUs (Intel Xeon).", "Together these used 52 vCPU-hours."]}}